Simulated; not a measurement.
{"series": "Responses to fields and strains: Fluorite oxides with 6 Cr on cation sites and 3 anion vacancies, in a cell of 32 formula units, stress-free", "what_changes": "the host", "about": "These values are gathered from the members' own records, and the series may have further members that aren't given here. A pair of members is compared in the methods that have both. The methods disagree on it if two put it in opposite orders, each by more than any stated margin, and it's otherwise too close to tell if one is within that margin. Signs are counted likewise. A percentage is null where the mean size is within the margin. Agreement between methods doesn't show that they're right.", "quantities": [{"quantity": "the polar phase's mean static permittivity", "methods_and_checks": ["DFT, for one domain at 0 K, from structures that the learned potential PET-MAD proposed. Each functional has its own relaxations. Against measurements, the static permittivity of stress-free cells in r²SCAN+rVV10 had errors of −31 to +145% (8 values) in HfO2 and its alloys and −11 to +27% (6 values) in ZrO2 and its alloys."], "members": [{"member": "Hf0.5Zr0.5O2", "note": "Its own record lists a doubt. In r²SCAN+rVV10 the polar cell would deform if it were wholly free, so its permittivity is only that of a held cell.", "r²SCAN": 23.4, "PBEsol": 24.2, "LDA": 23.3, "HSE06": 22.6}, {"member": "HfO2", "r²SCAN+rVV10": 21.6, "r²SCAN": 22.3, "PBEsol": 22.4, "LDA": 21.5, "HSE06": 20.9}, {"member": "ZrO2", "note": "In r²SCAN+rVV10, r²SCAN and HSE06 the polar cell lies 27 to 30% of the way from the pure phase to the tetragonal phase, so its piezoelectric constants can be far from an undistorted one's. The polar phase's ions don't respond linearly to fields of ±1 MV/cm in r²SCAN+rVV10, so its linear values may hold only for much smaller ones.", "r²SCAN+rVV10": 27.8, "r²SCAN": 27.0, "PBEsol": 26.6, "HSE06": 25.8}]}, {"quantity": "the polar phase's e33, in C/m²", "methods_and_checks": ["DFT, for one domain at 0 K, from structures that the learned potential PET-MAD proposed. Each functional has its own relaxations. Signs are for an axis along the polarisation, as counted from the fluorite structure. This quantity wasn't checked against measurements in HfO2 or ZrO2."], "members": [{"member": "Hf0.5Zr0.5O2", "note": "No value in r²SCAN+rVV10. It's unstable against some strain, so nothing that rests on its stiffness is given. Its own record lists a doubt. In r²SCAN+rVV10 the polar cell would deform if it were wholly free.", "PBEsol": -1.68, "LDA": -1.63, "HSE06": -2.05}, {"member": "HfO2", "r²SCAN": -1.72, "PBEsol": -1.52, "LDA": -1.46, "HSE06": -1.89}, {"member": "ZrO2", "note": "In r²SCAN+rVV10, r²SCAN and HSE06 the polar cell lies 27 to 30% of the way from the pure phase to the tetragonal phase, so its piezoelectric constants can be far from an undistorted one's. The polar phase's ions don't respond linearly to fields of ±1 MV/cm in r²SCAN+rVV10, so its linear values may hold only for much smaller ones.", "r²SCAN": -1.52, "PBEsol": -1.53, "HSE06": -1.59}]}, {"quantity": "the polar phase's d33 with its plane clamped, in pm/V", "methods_and_checks": ["DFT, for one domain at 0 K, from structures that the learned potential PET-MAD proposed. Each functional has its own relaxations. Signs are for an axis along the polarisation, as counted from the fluorite structure. This quantity wasn't checked against measurements in HfO2 or ZrO2."], "members": [{"member": "Hf0.5Zr0.5O2", "note": "No value in r²SCAN+rVV10. It's unstable against some strain, so nothing that rests on its stiffness is given. Its own record lists a doubt. In r²SCAN+rVV10 the polar cell would deform if it were wholly free. The polar phase's softest strain has a modulus of 20 GPa in r²SCAN, 41 GPa in PBEsol, 49 GPa in LDA and 31 GPa in HSE06, so the constants d that involve it are uncertain.", "PBEsol": -6.33, "LDA": -5.44, "HSE06": -8.24}, {"member": "HfO2", "note": "Its own record lists a doubt. The polar phase's softest strain has a modulus of 41 GPa in r²SCAN+rVV10, 37 GPa in r²SCAN, 40 GPa in PBEsol, 39 GPa in LDA and 23 GPa in HSE06, so the constants d that involve it are uncertain.", "r²SCAN": -6.63, "PBEsol": -5.17, "LDA": -4.76, "HSE06": -7.71}, {"member": "ZrO2", "note": "In r²SCAN+rVV10, r²SCAN and HSE06 the polar cell lies 27 to 30% of the way from the pure phase to the tetragonal phase, so its piezoelectric constants can be far from an undistorted one's. The polar phase's ions don't respond linearly to fields of ±1 MV/cm in r²SCAN+rVV10, so its linear values may hold only for much smaller ones.", "r²SCAN": -6.9, "PBEsol": -6.19, "HSE06": -8.5}]}, {"quantity": "the tetragonal phase's mean static permittivity", "methods_and_checks": ["DFT, for one domain at 0 K, from structures that the learned potential PET-MAD proposed. Each functional has its own relaxations. Against measurements, the static permittivity of stress-free cells in r²SCAN+rVV10 had errors of −31 to +145% (8 values) in HfO2 and its alloys and −11 to +27% (6 values) in ZrO2 and its alloys."], "members": [{"member": "Hf0.5Zr0.5O2", "note": "In every method the tetragonal cell has distorted with the cell's own period, and only 31 to 37% of the Hf and Zr that could have eight bonds keep them. That can halve its permittivity. In PBEsol the tetragonal phase's gap is under 0.6 eV, where a functional's error in the gap can weigh heavily on the responses.", "r²SCAN+rVV10": 26.3, "r²SCAN": 27.7, "PBEsol": 27.7, "HSE06": 27.1}, {"member": "HfO2", "note": "In every method the tetragonal cell has distorted with the cell's own period, and only 43 to 62% of the Hf and Zr that could have eight bonds keep them. That can halve its permittivity.", "r²SCAN+rVV10": 23.7, "r²SCAN": 24.1, "PBEsol": 29.3, "LDA": 30.3, "HSE06": 22.8}, {"member": "ZrO2", "note": "In every method the tetragonal cell has distorted with the cell's own period, and only 49 to 55% of the Hf and Zr that could have eight bonds keep them. That can halve its permittivity. In LDA the tetragonal phase's gap is under 0.6 eV, where a functional's error in the gap can weigh heavily on the responses.", "r²SCAN+rVV10": 27.4, "r²SCAN": 28.9, "PBEsol": 30.1, "LDA": 30.3, "HSE06": 30.7}], "agreement": {"margin": 0.3, "all methods": {"on_each_member's_sign": {"agree": 3, "disagree": 0}, "on_each_pair's_order": {"agree": 1, "disagree": 1, "too_close_to_tell": 1}}, "r²SCAN against r²SCAN+rVV10": {"on_each_member's_sign": {"agree": 3, "disagree": 0}, "on_each_pair's_order": {"agree": 3, "disagree": 0}, "mean_difference": 1.1, "mean_absolute_difference_as_percent_of_the_mean_size": 4.3, "mean_absolute_difference_in_changes_between_members_as_percent_of_their_mean_size": 29.7}, "PBEsol against r²SCAN+rVV10": {"on_each_member's_sign": {"agree": 3, "disagree": 0}, "on_each_pair's_order": {"agree": 2, "disagree": 1}, "mean_difference": 3.23, "mean_absolute_difference_as_percent_of_the_mean_size": 12.5, "mean_absolute_difference_in_changes_between_members_as_percent_of_their_mean_size": 113.5}, "HSE06 against r²SCAN+rVV10": {"on_each_member's_sign": {"agree": 3, "disagree": 0}, "on_each_pair's_order": {"agree": 3, "disagree": 0}, "mean_difference": 1.07, "mean_absolute_difference_as_percent_of_the_mean_size": 6.5, "mean_absolute_difference_in_changes_between_members_as_percent_of_their_mean_size": 113.5}, "LDA against r²SCAN+rVV10": {"on_each_member's_sign": {"agree": 2, "disagree": 0}, "on_each_pair's_order": {"agree": 0, "disagree": 0, "too_close_to_tell": 1}, "mean_difference": 4.75, "mean_absolute_difference_as_percent_of_the_mean_size": 18.6, "mean_absolute_difference_in_changes_between_members_as_percent_of_their_mean_size": 100.0}}}, {"quantity": "the monoclinic phase's mean static permittivity", "methods_and_checks": ["DFT, for one domain at 0 K, from structures that the learned potential PET-MAD proposed. Each functional has its own relaxations. Against measurements, the static permittivity of stress-free cells in r²SCAN+rVV10 had errors of −31 to +145% (8 values) in HfO2 and its alloys and −11 to +27% (6 values) in ZrO2 and its alloys."], "members": [{"member": "Hf0.5Zr0.5O2", "note": "Its own record lists a doubt. In PBEsol the monoclinic phase's gap is under 0.6 eV, where a functional's error in the gap can weigh heavily on the responses. The monoclinic phase's atoms moved further after its cell was relaxed, which leaves a stress of 0.4 GPa in r²SCAN+rVV10.", "r²SCAN+rVV10": 18.3, "r²SCAN": 18.3, "PBEsol": 19.6, "HSE06": 17.5}, {"member": "HfO2", "note": "Its own record lists a doubt. In LDA the monoclinic phase's gap is under 0.6 eV, where a functional's error in the gap can weigh heavily on the responses.", "r²SCAN+rVV10": 16.7, "r²SCAN": 17.2, "PBEsol": 18.2, "LDA": 17.6, "HSE06": 16.4}, {"member": "ZrO2", "note": "Its own record lists a doubt. In PBEsol the monoclinic phase's gap is under 0.6 eV, where a functional's error in the gap can weigh heavily on the responses.", "r²SCAN+rVV10": 18.8, "r²SCAN": 19.2, "PBEsol": 20.8, "HSE06": 18.4}], "agreement": {"margin": 0.2, "all methods": {"on_each_member's_sign": {"agree": 3, "disagree": 0}, "on_each_pair's_order": {"agree": 3, "disagree": 0}}, "r²SCAN against r²SCAN+rVV10": {"on_each_member's_sign": {"agree": 3, "disagree": 0}, "on_each_pair's_order": {"agree": 3, "disagree": 0}, "mean_difference": 0.3, "mean_absolute_difference_as_percent_of_the_mean_size": 1.7, "mean_absolute_difference_in_changes_between_members_as_percent_of_their_mean_size": 23.8}, "PBEsol against r²SCAN+rVV10": {"on_each_member's_sign": {"agree": 3, "disagree": 0}, "on_each_pair's_order": {"agree": 3, "disagree": 0}, "mean_difference": 1.6, "mean_absolute_difference_as_percent_of_the_mean_size": 8.9, "mean_absolute_difference_in_changes_between_members_as_percent_of_their_mean_size": 33.3}, "HSE06 against r²SCAN+rVV10": {"on_each_member's_sign": {"agree": 3, "disagree": 0}, "on_each_pair's_order": {"agree": 3, "disagree": 0}, "mean_difference": -0.5, "mean_absolute_difference_as_percent_of_the_mean_size": 2.8, "mean_absolute_difference_in_changes_between_members_as_percent_of_their_mean_size": 23.8}}}]}